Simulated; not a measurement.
{"material": "Rh₂Sb on 3C-SiC(110)", "family": "contacts to silicon carbide", "design": {"semiconductor": "3C-SiC", "face": "(110)", "contact": "Rh2Sb"}, "name": "Rh₂Sb on 3C-SiC(110)", "semiconductor": "3C-SiC", "semiconductor_face": "(110)", "contact": "Rh2Sb", "contact_structure": "relaxed from COD 7222905", "contact_space_group": "Pnma", "spin": "none, so any magnetic order is left out", "terminating_element": null, "segregated_element": null, "method": "Periodic cells of alternating semiconductor and contact, each with two interfaces and its own orientation of the contact, which takes the strain. The learned potential PET-MAD chose each cell's endings and arrangement. Our DFT code then relaxed all but the semiconductor's middle in r²SCAN (PAW, 480 eV). A barrier joins r²SCAN's Fermi level to the bulk's HSE06 band edges through the electrostatic potential in that middle, with spin–orbit coupling in the valence edge. It and the interface energy are means of the cell's two interfaces. The interface energy is against the bulk semiconductor and the strained contact, whose strain energy is the learned potential's, at the chemical potentials given, which are in the middle of any range that is left free, and against the pure element for any added atoms. That with no reservoir has each cell at the potentials that favour it least, of those that the two crystals allow. A relaxation has settled once its forces are under 0.12 eV/Å and the next step promises under 0.03 eV, or once they are under 0.35 eV/Å and two steps have gained under 0.03 eV.", "check_against_measurements": {"summary": "This method failed its comparison with measurements on such contacts. Against 8 published barriers of cleanly laid or reacted contacts on bare 6H-SiC, it was 0.39 eV off (root mean square), and 0.18 eV too high on average. Seven more, on oxygen-covered 3C-SiC, were 0.71 eV too low. Over all 15, the difference between two contacts was 0.51 eV off, which is worse than the 0.41 eV of predicting none, and had the right sign in only 12 of 23 pairs that differ by 0.2 eV or more. Most compounds, and interface energies, are unchecked. The calculated gaps are 0.11 to 0.14 eV under the measured ones in Hara's thesis (Kyoto University). So these values are this method's, and aren't known to be a real contact's.", "properties": {}}, "notes": ["with one cell, the barrier is that of the arrangement found, and another search could give a different one", "every interface is clean and at 0 K; the search lets the outer 3 to 4 Å of each crystal mix, which for a reactive metal can take up most or all of the contact, as that may be only 11 Å thick", "the search is short and can miss the lowest arrangement, and the barriers have no image lowering or band bending", "the k-mesh is shifted to leave out the zone's centre, so states at a band's very edge aren't sampled; a negative barrier means that the Fermi level lies in the band, and its size is rough", "VASP supplied the band edges' small steps from the k-mesh to the true extrema, and the spin–orbit shift"], "electron_barrier_eV": 1.01, "hole_barrier_eV": 1.21, "hse06_band_gap_eV": 2.22, "interface_energy_J_per_m2": 1.12, "interface_energy_with_no_reservoir_J_per_m2": 1.57, "values_are": "means over the cells", "cells_without_a_result": 0, "barrier_standard_error_eV": 0.27, "barrier_standard_error_is": "from the 0.27 eV by which such a contact's cells usually scatter", "chemical_potentials_against_the_elements_eV": {"Si": -0.36, "C": -0.36, "Rh": -0.28, "Sb": -0.55}, "cells": [{"contact_face": "(011)", "contact_strains_percent": [6.1, -3.2], "area_angstrom2": 53.6, "formula": "C51Rh27Sb12Si57", "electron_barrier_eV": 1.01, "hole_barrier_eV": 1.21, "interface_energy_J_per_m2": 1.12, "rough_electron_barriers_at_the_semiconductors_upper_and_lower_faces_from_the_field_in_its_middle_eV": [0.94, 1.08], "k_mesh": [4, 4, 1], "largest_force_eV_per_angstrom": 0.103, "relaxation_settled": true, "thickest_mixed_layer_angstrom": 0.6, "contact_atoms": 39, "contact_atoms_over_3.6_angstrom_from_the_semiconductors": 23, "structure_from_the_learned_potential": {"lattice_angstrom": [[6.157, 0.0, 0.0], [0.0, 8.707, 0.0], [2.163, -2.294, 33.963]], "species": ["Rh", "Rh", "Sb", "Sb", "Rh", "Sb", "Sb", "Rh", "Rh", "Rh", "Rh", "Si", "Rh", "Si", "Si", "C", "Si", "Si", "C", "C", "Si", "Si", "C", "Si", "C", "Si", "C", "C", "C", "C", "Si", "Si", "Si", "Si", "C", "C", "Si", "C", "Si", "C", "Si", "C", "Si", "C", "Si", "C", "Si", "C", "Si", "C", "Si", "C", "Si", "C", "Si", "C", "Si", "C", "Si", "C", "Si", "C", "Si", "C", "Si", "C", "Si", "C", "Si", "C", "Si", "C", "Si", "C", "Si", "C", "Si", "C", "Si", "C", "Si", "C", "Si", "C", "Si", "C", "Si", "C", "Si", "C", "Si", "C", "Si", "C", "Si", "C", "Si", "C", "Si", "C", "Si", "Si", "C", "C", "Si", "C", "Si", "C", "C", "C", "Si", "Si", "C", "C", "Si", "Si", "Si", "Si", "Si", "Si", "Rh", "Rh", "Rh", "Rh", "Rh", "Sb", "Sb", "Sb", "Sb", "Rh", "Rh", "Rh", "Rh", "Rh", "Rh", "Rh", "Rh", "Sb", "Sb", "Sb", "Sb", "Rh", "Rh", "Rh", "Rh", "Rh", "Rh"], "cartesian_positions_angstrom": [[1.121, 7.33, -14.439], [6.0, 2.895, -14.296], [3.788, 7.281, -14.267], [3.342, 2.606, -14.03], [4.342, 4.951, -13.404], [0.776, 5.057, -13.198], [0.364, 0.663, -13.094], [2.588, 7.569, -12.0], [5.702, 7.214, -11.836], [1.245, 2.66, -11.63], [4.458, 2.703, -11.534], [3.77, 5.712, -11.316], [1.469, 5.477, -10.665], [2.818, 3.656, -10.201], [5.91, 3.937, -10.114], [5.171, 5.688, -10.102], [3.034, 0.095, -10.065], [6.1, 0.062, -10.031], [1.468, 1.149, -10.015], [4.564, 1.15, -10.017], [1.58, 6.585, -8.548], [4.729, 6.596, -8.51], [3.141, 7.645, -8.511], [1.465, 2.126, -8.425], [0.054, 7.712, -8.436], [4.568, 2.115, -8.425], [3.024, 3.188, -8.422], [6.086, 3.205, -8.405], [1.532, 5.457, -6.98], [4.616, 5.459, -6.976], [3.066, 4.372, -6.976], [6.146, 4.364, -6.953], [3.087, -0.018, -6.929], [0.009, 0.011, -6.891], [1.545, 1.072, -6.882], [4.611, 1.066, -6.877], [4.614, 6.524, -5.401], [3.082, 3.289, -5.4], [4.616, 2.188, -5.384], [3.074, 7.604, -5.386], [1.535, 6.522, -5.406], [6.16, 3.28, -5.391], [1.547, 2.19, -5.383], [6.155, 7.606, -5.374], [0.0, 0.0, -3.848], [4.618, 5.442, -3.848], [0.0, 4.354, -3.848], [4.618, 1.088, -3.848], [3.079, 0.0, -3.848], [1.539, 5.442, -3.848], [3.079, 4.354, -3.848], [1.539, 1.088, -3.848], [1.539, 2.177, -2.309], [0.0, 7.619, -2.309], [1.539, 6.531, -2.309], [0.0, 3.265, -2.309], [4.618, 2.177, -2.309], [3.079, 7.619, -2.309], [4.618, 6.531, -2.309], [3.079, 3.265, -2.309], [3.079, 4.354, -0.77], [1.539, 1.088, -0.77], [3.079, 0.0, -0.77], [1.539, 5.442, -0.77], [6.157, 4.354, -0.77], [4.618, 1.088, -0.77], [6.157, 0.0, -0.77], [4.618, 5.442, -0.77], [4.618, 6.531, 0.77], [3.079, 3.265, 0.77], [4.618, 2.177, 0.77], [3.079, 7.619, 0.77], [1.539, 6.531, 0.77], [0.0, 3.265, 0.77], [1.539, 2.177, 0.77], [0.0, 7.619, 0.77], [0.0, 0.0, 2.309], [4.618, 5.442, 2.309], [0.0, 4.354, 2.309], [4.618, 1.088, 2.309], [3.079, 0.0, 2.309], [1.539, 5.442, 2.309], [3.079, 4.354, 2.309], [1.539, 1.088, 2.309], [1.539, 2.177, 3.848], [0.0, 7.619, 3.848], [1.539, 6.531, 3.848], [0.0, 3.265, 3.848], [4.618, 2.177, 3.848], [3.079, 7.619, 3.848], [4.618, 6.531, 3.848], [3.079, 3.265, 3.848], [3.077, 4.351, 5.386], [1.54, 1.085, 5.397], [3.078, 0.003, 5.397], [1.536, 5.447, 5.375], [0.001, 4.346, 5.392], [4.617, 1.082, 5.388], [0.001, 0.008, 5.405], [4.621, 5.446, 5.374], [4.629, 6.573, 6.89], [1.528, 6.572, 6.896], [3.077, 3.214, 6.917], [-0.001, 3.214, 6.925], [4.62, 2.142, 6.942], [3.08, 7.637, 6.949], [1.537, 2.139, 6.964], [0.0, 7.666, 6.978], [4.63, 5.401, 8.295], [1.52, 5.399, 8.298], [3.075, 4.381, 8.368], [6.157, 4.326, 8.43], [4.606, 1.101, 8.518], [1.559, 1.093, 8.548], [3.082, 8.66, 8.572], [0.001, 8.677, 8.649], [4.503, 6.088, 9.992], [1.598, 5.989, 10.045], [4.471, 2.185, 10.056], [1.7, 2.061, 10.184], [0.017, 3.602, 10.694], [3.057, 4.035, 10.71], [3.028, 7.642, 10.715], [6.132, 7.511, 10.786], [3.255, 1.488, 11.924], [5.981, 1.053, 12.32], [5.798, 5.471, 12.674], [2.818, 7.932, 13.386], [2.58, 3.694, 13.367], [5.135, 3.15, 13.546], [0.279, 7.657, 13.749], [1.5, 1.517, 14.434], [3.927, 5.867, 14.519], [0.958, 4.968, 14.98], [4.381, 0.681, 14.96], [3.337, 3.234, 15.85], [2.067, 7.638, 15.926], [5.597, 7.32, 16.15], [5.915, 2.856, 16.02], [2.612, 5.424, 17.058], [2.781, 1.062, 17.148], [5.183, 5.045, 17.237], [0.183, 0.745, 17.404], [1.428, 3.317, 18.073], [3.969, 7.663, 18.282], [0.944, 6.936, 18.579], [4.425, 2.49, 18.605]]}, "structure_relaxed_in_r2scan": {"lattice_angstrom": [[6.157, 0.0, 0.0], [0.0, 8.707, 0.0], [2.228, -2.332, 33.915]], "species": ["Rh", "Rh", "Sb", "Sb", "Rh", "Sb", "Sb", "Rh", "Rh", "Rh", "Rh", "Si", "Rh", "Si", "Si", "C", "Si", "Si", "C", "C", "Si", "Si", "C", "Si", "C", "Si", "C", "C", "C", "C", "Si", "Si", "Si", "Si", "C", "C", "Si", "C", "Si", "C", "Si", "C", "Si", "C", "Si", "C", "Si", "C", "Si", "C", "Si", "C", "Si", "C", "Si", "C", "Si", "C", "Si", "C", "Si", "C", "Si", "C", "Si", "C", "Si", "C", "Si", "C", "Si", "C", "Si", "C", "Si", "C", "Si", "C", "Si", "C", "Si", "C", "Si", "C", "Si", "C", "Si", "C", "Si", "C", "Si", "C", "Si", "C", "Si", "C", "Si", "C", "Si", "C", "Si", "Si", "C", "C", "Si", "C", "Si", "C", "C", "C", "Si", "Si", "C", "C", "Si", "Si", "Si", "Si", "Si", "Si", "Rh", "Rh", "Rh", "Rh", "Rh", "Sb", "Sb", "Sb", "Sb", "Rh", "Rh", "Rh", "Rh", "Rh", "Rh", "Rh", "Rh", "Sb", "Sb", "Sb", "Sb", "Rh", "Rh", "Rh", "Rh", "Rh", "Rh"], "cartesian_positions_angstrom": [[1.056, 7.389, -14.401], [5.881, 2.91, -14.232], [3.696, 7.348, -14.182], [3.24, 2.674, -14.01], [4.205, 5.001, -13.356], [0.652, 5.095, -13.203], [0.323, 0.717, -13.044], [2.466, 7.635, -11.955], [5.674, 7.235, -11.884], [1.256, 2.67, -11.612], [4.485, 2.624, -11.544], [3.748, 5.858, -11.259], [1.481, 5.447, -10.693], [2.881, 3.671, -10.206], [5.892, 3.925, -10.121], [5.148, 5.667, -10.087], [3.06, 0.095, -10.043], [6.117, 0.052, -10.034], [1.484, 1.138, -10.021], [4.583, 1.143, -9.986], [1.589, 6.565, -8.551], [4.732, 6.585, -8.486], [3.146, 7.638, -8.506], [1.479, 2.131, -8.427], [0.063, 7.695, -8.451], [4.58, 2.114, -8.403], [3.042, 3.192, -8.426], [6.092, 3.207, -8.414], [1.539, 5.452, -6.985], [4.623, 5.454, -6.966], [3.072, 4.368, -6.967], [6.152, 4.361, -6.949], [3.096, -0.022, -6.92], [0.019, 0.004, -6.894], [1.553, 1.07, -6.89], [4.622, 1.06, -6.873], [4.617, 6.521, -5.397], [3.085, 3.286, -5.399], [4.621, 2.187, -5.379], [3.077, 7.603, -5.385], [1.54, 6.52, -5.406], [6.164, 3.277, -5.392], [1.551, 2.188, -5.382], [6.159, 7.604, -5.378], [0.0, 0.0, -3.848], [4.618, 5.442, -3.848], [0.0, 4.354, -3.848], [4.618, 1.088, -3.848], [3.079, 0.0, -3.848], [1.539, 5.442, -3.848], [3.079, 4.354, -3.848], [1.539, 1.088, -3.848], [1.539, 2.177, -2.309], [0.0, 7.619, -2.309], [1.539, 6.531, -2.309], [0.0, 3.265, -2.309], [4.618, 2.177, -2.309], [3.079, 7.619, -2.309], [4.618, 6.531, -2.309], [3.079, 3.265, -2.309], [3.079, 4.354, -0.77], [1.539, 1.088, -0.77], [3.079, 0.0, -0.77], [1.539, 5.442, -0.77], [6.157, 4.354, -0.77], [4.618, 1.088, -0.77], [6.157, 0.0, -0.77], [4.618, 5.442, -0.77], [4.618, 6.531, 0.77], [3.079, 3.265, 0.77], [4.618, 2.177, 0.77], [3.079, 7.619, 0.77], [1.539, 6.531, 0.77], [0.0, 3.265, 0.77], [1.539, 2.177, 0.77], [0.0, 7.619, 0.77], [0.0, 0.0, 2.309], [4.618, 5.442, 2.309], [0.0, 4.354, 2.309], [4.618, 1.088, 2.309], [3.079, 0.0, 2.309], [1.539, 5.442, 2.309], [3.079, 4.354, 2.309], [1.539, 1.088, 2.309], [1.539, 2.177, 3.848], [0.0, 7.619, 3.848], [1.539, 6.531, 3.848], [0.0, 3.265, 3.848], [4.618, 2.177, 3.848], [3.079, 7.619, 3.848], [4.618, 6.531, 3.848], [3.079, 3.265, 3.848], [3.078, 4.352, 5.388], [1.541, 1.084, 5.394], [3.079, 0.004, 5.396], [1.537, 5.447, 5.376], [0.002, 4.347, 5.393], [4.618, 1.081, 5.387], [0.002, 0.008, 5.404], [4.622, 5.445, 5.373], [4.628, 6.574, 6.88], [1.532, 6.572, 6.89], [3.08, 3.215, 6.917], [-0.0, 3.216, 6.927], [4.621, 2.14, 6.937], [3.081, 7.641, 6.947], [1.539, 2.142, 6.952], [0.002, 7.666, 6.977], [4.631, 5.402, 8.292], [1.528, 5.399, 8.297], [3.08, 4.369, 8.382], [6.164, 4.33, 8.429], [4.603, 1.098, 8.526], [1.559, 1.095, 8.547], [3.08, 8.656, 8.578], [0.003, 8.678, 8.643], [4.514, 6.162, 9.945], [1.617, 6.016, 10.026], [4.467, 2.207, 10.035], [1.693, 2.094, 10.152], [0.015, 3.641, 10.698], [3.039, 4.04, 10.736], [3.043, 7.632, 10.731], [6.164, 7.5, 10.801], [3.252, 1.526, 11.958], [5.907, 1.069, 12.344], [5.771, 5.511, 12.685], [2.812, 7.957, 13.346], [2.583, 3.714, 13.39], [5.159, 3.192, 13.591], [0.274, 7.702, 13.749], [1.488, 1.532, 14.465], [3.914, 5.905, 14.537], [0.908, 4.979, 14.98], [4.36, 0.678, 14.967], [3.317, 3.25, 15.872], [2.081, 7.659, 15.894], [5.603, 7.295, 16.14], [5.902, 2.861, 16.054], [2.596, 5.444, 17.042], [2.744, 1.075, 17.166], [5.164, 5.044, 17.274], [0.158, 0.72, 17.385], [1.455, 3.329, 18.092], [3.943, 7.677, 18.272], [0.924, 6.888, 18.528], [4.424, 2.497, 18.582]]}}], "notes_on_the_results": {"notes": ["the search could add or remove atoms at the chemical potentials given, as if from a reservoir, and the interface energy includes what that gained; had the two crystals been their only source, with pure elements left over, the same cells would give 1.57 J/m², or less if those elements reacted in turn"]}, "run_times": ["structure search with the learned potential PET-MAD, 2 runs (147 to 154 atoms): 799 to 1,020 s each on 16 vCPUs (AMD EPYC).", "r²SCAN relaxation in our DFT code (147 atoms): 145 s on 16 vCPUs (Intel Xeon).", "r²SCAN single point in our DFT code (147 atoms): 619 s on 16 vCPUs (Intel Xeon)."]}